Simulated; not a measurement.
{"formula": "CoNiSi4", "space_group": "P4/mmm", "property": "dilute substitutional solute", "of": {"solute": "B", "on_the_site_of": "Si"}, "method": {"name": "r²SCAN supercell, relaxed in a fixed cell and corrected for its strain", "program": "dft", "known_error": "In pure non-magnetic metals, plain r²SCAN missed 22 measured heats of solution by 0.13 eV on average and up to 0.5, 32 changes of volume by 0.6 Å³ and up to 3.8, with transition metals' the worst, and 18 bindings with a vacancy by 0.07 eV and up to 0.2, and all three heats at saturation were 0.3 to 0.7 eV too high; no compound was checked."}, "notes": ["One atom of B took the place of one of Si in a supercell of 60 atoms that repeats every 10.0 Å, and the atoms were relaxed in the fixed cell.", "No site between the atoms was calculated, and B usually prefers one in a metal. Each relaxation kept its starting symmetry, so a lower form with less would have been missed. Zero-point motion and the entropy of vibrations are left out."], "structure": {"cell": {"a": 3.773, "c": 5.33}, "sites": [["Co", "1a", 0, 0, 0], ["Ni", "1d", 0.5, 0.5, 0.5], ["Si", "4i", 0, 0.5, 0.2458]], "relaxed_in": "r²SCAN", "starting_structure": "an ordered model of a disordered alloy, made by putting other elements into a structure from the Materials Project or the Crystallography Open Database and relaxing it with the learned potential PET-OMat"}, "values": {"replaces": "Si", "heat_of_solution_from_its_element_eV": 1.57, "chemical_potential_of_the_replaced_atom_for_that_heat_from_its_element_eV": -0.32, "heat_of_solution_at_saturation_eV": 1.57, "change_of_volume_Å3_per_solute_atom": -5.7, "strongest_binding_with_a_neighbouring_vacancy_that_is_not_rare_at_that_chemical_potential_eV": 0.28, "that_vacancy_is_of": "Ni"}, "ground_state": {"method": "r²SCAN", "program": "dft", "energy_above_hull_meV_per_atom": 0, "magnetic_order": "none"}, "notes_on_the_results": {"notes": ["Its heat of solution on Si is 1.57 eV, counted from α-rhombohedral B (space group R-3m). That is for the growth of the host that favours the solute most, with a chemical potential, counted from the element at 0 K, of −0.32 eV for Si, in equilibrium with solid CoSi from the Materials Project and solid Ni₂Si from the Materials Project. None of the compounds of B that were calculated would form first in that growth, so the heat at saturation is the same. The higher that is, the less dissolves there. The other elements' sites weren't calculated, and may be cheaper.", "Relaxing moves the nearest atoms: 2 Co by 0.05 Å inwards on average; 2 Ni by 0.09 Å inwards on average; 6 Si by 0.04 Å inwards on average. By the cell's stress and the host's bulk modulus, each atom of B would shrink the crystal by 5.7 Å³, or 45% of a mean atom's volume. For the fixed cell's strain, 0.02 eV has been taken off its energy there. No moment was put on the solute.", "Its binding energy with a vacancy of Ni at 2.32 Å is 0.28 eV, so they attract. There the B, which is on Si, moves 0.45 Å away from the empty site. With other neighbours it is 0.32 eV for Co at 2.30 Å, 0.08 eV for Si at 2.67 Å, 0.05 eV for Si at 2.71 Å and 0.01 eV for Si at 2.62 Å. Each is counted from the solute and the vacancy in cells of their own, with every cell corrected for its strain. A lone vacancy takes 1.84 eV on Si, 1.99 eV on Ni and 2.23 eV on Co, in the growth for which the heat of solution is given. A kind that takes over 0.3 eV more than the cheapest is rare, and its binding doesn't count."]}, "run_times": {"this_property": ["Choice of a supercell: 3 s on 16 vCPUs (AMD EPYC).", "r²SCAN single point, 3 runs (6 atoms, 1,920 k-points): 9 to 15 s each on 4 vCPUs (AMD EPYC), summing to 38 s.", "r²SCAN single point, 18 runs: from 23 s (59 atoms, 3×3×3 k-mesh, spin-polarised) to 3.9 min (59 atoms, 192 k-points) on 16 vCPUs (AMD EPYC), summing to 36 min.", "r²SCAN relaxation in a fixed cell, 18 runs (3×3×3 k-mesh): from 16 s (60 atoms, 4 steps) to 94 s (59 atoms, 8 steps) on 16 vCPUs (AMD EPYC), summing to 15 min.", "Together these used 14 vCPU-hours.", "Its runs, timed or not, include those on the perfect crystal, but not any shared ones behind its elements' energies and its competing phases."]}}